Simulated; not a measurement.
{"material": "amorphous Nb₁₉Ti₁₂Ta₆Te₆₃ oxide", "nominal_atomic_percent": {"Nb": 6.08, "O": 68.0, "Ta": 1.92, "Te": 20.16, "Ti": 3.84}, "how_its_cells_were_made": "The learned potential PET-MAD-S 1.6 cooled 6 melts of about 100 atoms (starting temperature 2800 to 3000 K) at 62 to 65 K/ps, with its pressure corrected to DFT's, to 45% of their starting temperature, and then to 300 K in a few ps. VASP, in r²SCAN+rVV10 without spin, then relaxed each glass's atoms and volume at 0 K. Springs kept the hot anions from pairing. So fast a quench leaves more disorder than a real glass has, and the composition may really crystallise or unmix.", "cell": "Number 3 of 6. One cell's values scatter about the glass's.", "atoms_in_the_cell": {"Nb": 6, "O": 68, "Ta": 2, "Te": 20, "Ti": 4}, "structure": {"method": "A learned potential's quench, last relaxed in r²SCAN+rVV10 by our DFT code.", "cubic_cell_side_angstrom": 11.472, "positions_angstrom": {"Nb": [[2.84, 6.93, 5.47], [4.0, 0.91, 4.74], [2.0, 3.27, 5.19], [7.45, 1.53, 3.77], [4.85, 4.48, 11.35], [8.24, 4.74, 1.8]], "O": [[4.59, 10.99, 9.34], [7.44, 9.1, 1.75], [0.3, 3.26, 4.5], [8.35, 1.18, 10.52], [4.22, 6.19, 0.57], [6.27, 11.35, 11.44], [5.56, 1.3, 3.63], [10.88, 7.96, 8.1], [4.94, 8.21, 9.3], [8.74, 3.46, 0.42], [9.62, 1.59, 4.19], [10.32, 1.35, 1.0], [7.96, 11.35, 4.7], [2.07, 9.52, 10.22], [3.19, 3.78, 9.38], [1.5, 6.25, 0.4], [5.34, 2.66, 10.27], [4.24, 2.95, 5.58], [4.22, 10.29, 5.04], [10.22, 7.65, 4.63], [0.59, 5.34, 9.39], [3.96, 7.9, 6.85], [7.74, 0.74, 1.99], [7.9, 6.44, 1.05], [3.66, 11.34, 0.57], [10.86, 0.99, 9.57], [1.05, 9.75, 1.99], [3.53, 3.51, 0.84], [9.46, 3.32, 9.02], [2.37, 7.6, 3.84], [10.49, 5.17, 7.3], [5.43, 5.49, 9.76], [4.73, 6.6, 4.75], [10.06, 10.62, 3.06], [7.26, 7.93, 4.5], [1.5, 8.7, 5.94], [4.75, 0.61, 6.58], [1.53, 6.51, 7.09], [0.99, 3.52, 1.88], [5.17, 9.1, 0.01], [9.65, 0.71, 7.1], [1.58, 3.58, 7.09], [9.02, 9.46, 6.15], [3.7, 9.08, 2.2], [1.01, 0.19, 0.19], [6.6, 5.37, 3.23], [10.33, 5.2, 1.46], [10.06, 7.91, 1.96], [9.14, 5.51, 3.53], [6.03, 9.8, 7.5], [3.05, 2.72, 3.47], [6.33, 4.34, 0.82], [8.0, 4.38, 7.01], [0.55, 1.09, 2.86], [6.98, 2.51, 5.46], [11.34, 3.46, 10.96], [3.77, 5.37, 7.28], [2.38, 5.13, 4.96], [5.72, 3.38, 7.78], [6.35, 6.21, 7.57], [2.99, 6.53, 9.5], [3.19, 0.08, 3.18], [10.33, 6.43, 10.67], [8.56, 6.54, 8.82], [10.02, 10.01, 0.34], [2.29, 1.36, 5.52], [7.85, 3.19, 2.95], [0.33, 10.48, 7.8]], "Ta": [[11.08, 10.99, 1.45], [2.05, 5.03, 8.21]], "Te": [[7.11, 1.56, 0.38], [5.92, 7.07, 3.37], [7.3, 5.11, 8.81], [2.38, 2.24, 1.77], [5.14, 10.36, 1.4], [1.18, 8.65, 7.77], [2.46, 11.28, 10.52], [10.11, 11.1, 8.53], [2.34, 9.71, 3.4], [2.93, 7.35, 11.27], [9.7, 3.47, 7.18], [10.82, 2.57, 2.79], [4.34, 2.4, 8.72], [9.83, 11.16, 4.89], [5.97, 9.75, 9.65], [8.65, 8.28, 0.65], [5.83, 3.92, 5.86], [10.68, 6.49, 3.06], [8.7, 7.69, 5.76], [4.27, 10.24, 6.99]], "Ti": [[4.67, 6.74, 8.21], [0.02, 5.23, 11.4], [10.01, 2.27, 10.75], [10.42, 6.34, 8.83]]}}, "density": {"method": "The volume that VASP's r²SCAN+rVV10 gave after the learned potential's quench.", "known_error": "It was 4% from the measured density (root mean square) in 45 oxide glasses and dense films.", "g_per_cm3": 5.22}, "thermal_conductivity": {"method": "Calculated by the harmonic theory of Allen and Feldman, in r²SCAN+rVV10 without spin, by our plane-wave PAW DFT code. That relaxed the cell's atoms again at its volume, to 0.003 eV/Å, and found its force constants by perturbation theory, at 500 eV and Γ. They were interpolated to 4×4×4 wavevectors, with the long-ranged forces of the Born charges. A mode's diffusivity sums its couplings to the others by the heat flux, and we gave that sum's delta function a Gaussian's standard deviation of 1 meV, which is four spacings of the lower half of the modes. The modes have Bose–Einstein statistics, and the structure is frozen at every temperature. Anharmonicity, the long free paths of sound waves, any electrons' heat and a film's interfaces are left out.", "known_error": "It usually reads low, and it failed its check on films. For about 55 bulk oxide glasses at room temperature, it gave a median 0.8 of the measured value, and 0.65 to 1.1 for eight in ten. About a quarter of those were measured as diffusivities, which we multiplied by our own heat capacities. For 19 oxide and nitride films the median was 0.8 too, but that range was 0.5 to 1.6, and it predicted the changes between one laboratory's films no better than assuming none. In–Zn and In–Ga–Zn oxides read 0.45 to 0.75, and no oxide of Hf or Zr could be checked. Other temperatures are nearly unchecked, and the cold values can be much lower still, as Si₃N₄'s was at 100 K.", "at_300_k_w_per_m_k": 0.608, "along_x_y_and_z_at_300_k_w_per_m_k": [0.631, 0.6, 0.592], "by_temperature_w_per_m_k": {"100 K": 0.326, "150 K": 0.433, "200 K": 0.51, "250 K": 0.566, "300 K": 0.608, "400 K": 0.661, "500 K": 0.691, "600 K": 0.71}}, "dielectric_response": {"method": "Perturbation theory in r²SCAN+rVV10 by our DFT code, on a shifted 2×2×2 mesh, with the ions' part from the harmonic modes at Γ. One soft mode can dominate that part in a cell.", "known_error": "These weren't themselves checked against measurements. In 356 oxide cells both constants were a median 2% above those of a method in VASP, whose static constant erred by about 25% against measured oxides. That one was 1.6 to 1.8 times too high for five of nine films with much La or Zr, and only 0.4 to 0.6 of the four highest measured constants, those of Nb₂O₅, SrTa₂O₆, LaLuO₃ and a bismuth borate.", "electronic_dielectric_constant": 4.67, "static_dielectric_constant": 25.9, "mean_born_charges_e": {"Nb": 6.52, "O": -2.36, "Ta": 6.57, "Te": 4.34, "Ti": 5.4}}, "run_times": ["r²SCAN+rVV10 relaxation, perturbation theory with a field and Allen–Feldman sums in our DFT code (100 atoms): 721 s on 16 vCPUs (AMD EPYC)."]}